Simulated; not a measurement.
{"formula": "RbUO3F", "space_group": "P2_1/m", "property": "Bader charges", "method": {"name": "r²SCAN, with Bader's analysis of the density", "program": "our DFT code", "known_error": "In our tests on over 100 crystals, our DFT code's and VASP's mean charges of an element differed by 0.01 e in the median, and by about 0.3 e at most, in perchlorates, where our DFT code's match a calculation with all the electrons."}, "notes": ["Sites are numbered by element in the order of the structure's list, and are given only where an element's atoms differ by 0.05 e or more.", "A Bader charge is not an oxidation state: in a salt it's usually smaller, and in an alloy it also counts how the atoms share the space.", "Our own script averages the atoms' charges, and gives any maximum of the density on a bond between two like atoms of a non-metal or metalloid to those atoms.", "The values leave out spin–orbit coupling.", "The remaining notes are on the crystal's structure and ground state.", "Where empty 5f levels set the gap, that in r²SCAN can be far narrower than a hybrid functional's, and we haven't tested it against measurement.", "With spin–orbit coupling a gap in r²SCAN is usually too narrow, so it needn't be nearer the real one than the gap without."], "caution": "The crystal's structure or ground state is in some doubt; see the notes after the results.", "values": {"mean_charges_e": {"Rb": 0.89, "U": 3.08, "O": -1.07, "F": -0.77}, "charges_of_unlike_sites_e": {"O1": -1.03, "O2": -1.03, "O3": -1.14}, "mean_basin_volumes_Å3": {"Rb": 25.2, "U": 14.3, "O": 15.6, "F": 12.8}}, "structure": {"cell": {"a": 7.26, "b": 4.142, "c": 8.306, "beta": 126.73}, "sites": [["Rb", "2e", 0.2418, 0.25, 0.2552], ["U", "2e", 0.2784, 0.25, 0.7746], ["O", "2e", 0.0854, 0.25, 0.8494], ["O", "2e", 0.4522, 0.25, 0.6799], ["O", "2e", 0.5694, 0.25, 0.106], ["F", "2e", 0.978, 0.25, 0.4121]], "relaxed_in": "r²SCAN", "starting_structure": "a calculated one, made by putting other elements into a structure from the Materials Project or the Crystallography Open Database and relaxing it with the learned potential PET-OMat"}, "ground_state": {"method": "r²SCAN", "program": "our DFT code", "energy_above_hull_meV_per_atom": 0, "magnetic_order": "none"}, "notes_on_the_results": {"notes": ["The remaining notes are on the crystal's structure and ground state.", "The crystal's relaxation moved far from the starting structure."]}, "run_times": {"this_property": ["Our DFT code, r²SCAN single point with Bader charges (12 atoms, 200 k-points): 22 s on 4 vCPUs (AMD EPYC)."]}}